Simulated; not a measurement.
{"series": "Crystals in Pnma with 4 Ga, 4 Pd and 4 X in the primitive cell: Hall coefficients", "what_changes": "the element X, and at times its site or the structure's type", "about": "These values are gathered from the members' own records, and the series may have further members that aren't given here. A pair of members is compared in the methods that have both. The methods disagree on it if two put it in opposite orders, each by more than any stated margin, and it's otherwise too close to tell if one is within that margin. Signs are counted likewise. A percentage is null where the mean size is within the margin. Agreement between methods doesn't show that they're right.", "quantities": [{"quantity": "the mean weak-field Hall coefficient at 295 K, for equal mean free paths, in 1e-10 m³/C", "methods_and_checks": ["Plane-wave PAW DFT, on perfect crystals at zero pressure, some of which may really be disordered, or stable only at another pressure or temperature. The main method is r²SCAN. Every method takes the main one's 0 K lattice. The transport is semiclassical, and the scattering isn't calculated: all states are assumed to have equal paths. The mean is a third of the Hall tensor's trace, and is negative for electrons. Our Hall coefficients missed their lab check, which was fixed beforehand for equal paths. In 15 nonmagnetic compounds at room temperature, two of them silicides and none an aluminide, the main method's differed from the measured ones by a median 59%, with one sign wrong, and 5 of 14 elements' signs were wrong too. For equal times the compounds' differed by 57%, with no sign wrong. With the phonons' own scattering they differed by 39%, with no sign wrong, in the 14 that gave a value. Most of the measurements are of films or were read off figures, and three doubtful ones were left out. Other studies of three of our worst misses, which we looked for only afterwards, differ from those used by up to tenfold and lie nearer to ours, so these figures may overstate our errors up to twofold."], "members": [{"member": "ScPdGa (Pnma)", "note": "In HSE06 the program warned of a possible lower state, with a gap or unpaired spins, though true metals can get that warning too. None was searched for. For a field along at least one axis, the Hall coefficient's sign depends on the scattering. In r²SCAN its bands' parts of the mean Hall coefficient for equal paths nearly cancel, so unequal scattering could change even its sign. In r²SCAN its ρλ differs 2.2-fold between directions, so a polycrystal's Hall coefficient can lie far from this mean.", "r²SCAN": 0.901, "PBEsol": 0.874, "LAK": 0.932, "HSE06": 0.908, "r²SCAN with spin–orbit coupling": 0.916}, {"member": "YPdGa (Pnma)", "note": "In HSE06 the program warned of a possible lower state, with a gap or unpaired spins, though true metals can get that warning too. None was searched for. In r²SCAN its bands' parts of the mean Hall coefficient for equal paths nearly cancel, so unequal scattering could change even its sign.", "r²SCAN": -1.1, "PBEsol": -1.09, "LAK": -1.8, "HSE06": -0.941, "r²SCAN with spin–orbit coupling": -1.13}, {"member": "LuPdGa (Pnma)", "note": "In HSE06 the program warned of a possible lower state, with a gap or unpaired spins, though true metals can get that warning too. None was searched for. For a field along at least one axis, the Hall coefficient's sign depends on the scattering. At 0 K, finer settings move r²SCAN's Hall tensor for equal paths by over 5% of its largest component. In r²SCAN its bands' parts of the mean Hall coefficient for equal paths nearly cancel, so unequal scattering could change even its sign. In r²SCAN its ρλ differs 2-fold between directions, so a polycrystal's Hall coefficient can lie far from this mean.", "r²SCAN": 0.111, "PBEsol": -0.242, "LAK": 0.151, "HSE06": 0.392, "r²SCAN with spin–orbit coupling": 0.128}], "agreement": {"margin": 0.05, "all methods": {"on_each_member's_sign": {"agree": 2, "disagree": 1}, "on_each_pair's_order": {"agree": 3, "disagree": 0}}, "PBEsol against r²SCAN": {"on_each_member's_sign": {"agree": 2, "disagree": 1}, "on_each_pair's_order": {"agree": 3, "disagree": 0}, "mean_difference": -0.123, "mean_absolute_difference_as_percent_of_the_mean_size": 18.5, "mean_absolute_difference_in_changes_between_members_as_percent_of_their_mean_size": 18.1}, "LAK against r²SCAN": {"on_each_member's_sign": {"agree": 3, "disagree": 0}, "on_each_pair's_order": {"agree": 3, "disagree": 0}, "mean_difference": -0.21, "mean_absolute_difference_as_percent_of_the_mean_size": 36.5, "mean_absolute_difference_in_changes_between_members_as_percent_of_their_mean_size": 37.0}, "HSE06 against r²SCAN": {"on_each_member's_sign": {"agree": 3, "disagree": 0}, "on_each_pair's_order": {"agree": 3, "disagree": 0}, "mean_difference": 0.149, "mean_absolute_difference_as_percent_of_the_mean_size": 21.2, "mean_absolute_difference_in_changes_between_members_as_percent_of_their_mean_size": 13.7}, "r²SCAN with spin–orbit coupling against r²SCAN": {"on_each_member's_sign": {"agree": 3, "disagree": 0}, "on_each_pair's_order": {"agree": 3, "disagree": 0}, "mean_difference": 0.000667, "mean_absolute_difference_as_percent_of_the_mean_size": 2.9, "mean_absolute_difference_in_changes_between_members_as_percent_of_their_mean_size": 2.3}}}, {"quantity": "the mean weak-field Hall coefficient at 295 K, for equal relaxation times, in 1e-10 m³/C", "methods_and_checks": ["Plane-wave PAW DFT, on perfect crystals at zero pressure, some of which may really be disordered, or stable only at another pressure or temperature. The main method is r²SCAN. Every method takes the main one's 0 K lattice. The transport is semiclassical, and the scattering isn't calculated: all states are assumed to have equal times. The mean is a third of the Hall tensor's trace, and is negative for electrons. Our Hall coefficients missed their lab check, which was fixed beforehand for equal paths. In 15 nonmagnetic compounds at room temperature, two of them silicides and none an aluminide, the main method's differed from the measured ones by a median 59%, with one sign wrong, and 5 of 14 elements' signs were wrong too. For equal times the compounds' differed by 57%, with no sign wrong. With the phonons' own scattering they differed by 39%, with no sign wrong, in the 14 that gave a value. Most of the measurements are of films or were read off figures, and three doubtful ones were left out. Other studies of three of our worst misses, which we looked for only afterwards, differ from those used by up to tenfold and lie nearer to ours, so these figures may overstate our errors up to twofold."], "members": [{"member": "ScPdGa (Pnma)", "note": "In HSE06 the program warned of a possible lower state, with a gap or unpaired spins, though true metals can get that warning too. None was searched for. For a field along at least one axis, the Hall coefficient's sign depends on the scattering. In r²SCAN its bands' parts of the mean Hall coefficient for equal paths nearly cancel, so unequal scattering could change even its sign. In r²SCAN its ρλ differs 2.2-fold between directions, so a polycrystal's Hall coefficient can lie far from this mean.", "r²SCAN": 2.29, "PBEsol": 2.04, "LAK": 2.35, "HSE06": 2.58, "r²SCAN with spin–orbit coupling": 2.31}, {"member": "YPdGa (Pnma)", "note": "In HSE06 the program warned of a possible lower state, with a gap or unpaired spins, though true metals can get that warning too. None was searched for. In r²SCAN its bands' parts of the mean Hall coefficient for equal paths nearly cancel, so unequal scattering could change even its sign.", "r²SCAN": -1.71, "PBEsol": -1.54, "LAK": -2.0, "HSE06": -1.47, "r²SCAN with spin–orbit coupling": -1.77}, {"member": "LuPdGa (Pnma)", "note": "In HSE06 the program warned of a possible lower state, with a gap or unpaired spins, though true metals can get that warning too. None was searched for. For a field along at least one axis, the Hall coefficient's sign depends on the scattering. At 0 K, finer settings move r²SCAN's Hall tensor for equal paths by over 5% of its largest component. In r²SCAN its bands' parts of the mean Hall coefficient for equal paths nearly cancel, so unequal scattering could change even its sign. In r²SCAN its ρλ differs 2-fold between directions, so a polycrystal's Hall coefficient can lie far from this mean.", "r²SCAN": 0.795, "PBEsol": 0.68, "LAK": 0.738, "HSE06": 1.05, "r²SCAN with spin–orbit coupling": 0.72}], "agreement": {"margin": 0.05, "all methods": {"on_each_member's_sign": {"agree": 3, "disagree": 0}, "on_each_pair's_order": {"agree": 3, "disagree": 0}}, "PBEsol against r²SCAN": {"on_each_member's_sign": {"agree": 3, "disagree": 0}, "on_each_pair's_order": {"agree": 3, "disagree": 0}, "mean_difference": -0.065, "mean_absolute_difference_as_percent_of_the_mean_size": 11.2, "mean_absolute_difference_in_changes_between_members_as_percent_of_their_mean_size": 10.5}, "LAK against r²SCAN": {"on_each_member's_sign": {"agree": 3, "disagree": 0}, "on_each_pair's_order": {"agree": 3, "disagree": 0}, "mean_difference": -0.0957, "mean_absolute_difference_as_percent_of_the_mean_size": 8.5, "mean_absolute_difference_in_changes_between_members_as_percent_of_their_mean_size": 8.8}, "HSE06 against r²SCAN": {"on_each_member's_sign": {"agree": 3, "disagree": 0}, "on_each_pair's_order": {"agree": 3, "disagree": 0}, "mean_difference": 0.262, "mean_absolute_difference_as_percent_of_the_mean_size": 16.4, "mean_absolute_difference_in_changes_between_members_as_percent_of_their_mean_size": 1.3}, "r²SCAN with spin–orbit coupling against r²SCAN": {"on_each_member's_sign": {"agree": 3, "disagree": 0}, "on_each_pair's_order": {"agree": 3, "disagree": 0}, "mean_difference": -0.0383, "mean_absolute_difference_as_percent_of_the_mean_size": 3.2, "mean_absolute_difference_in_changes_between_members_as_percent_of_their_mean_size": 2.4}}}, {"quantity": "the transverse magnetoresistance at 295 K, in 10 T and for a path of 10 nm, in %", "methods_and_checks": ["Plane-wave PAW DFT, on perfect crystals at zero pressure, some of which may really be disordered, or stable only at another pressure or temperature. The main method is r²SCAN. Every method takes the main one's 0 K lattice. The transport is semiclassical, and the scattering isn't calculated: all states are assumed to have equal paths. It's a mean over three axes at right angles, and has no lab check."], "members": [{"member": "ScPdGa (Pnma)", "note": "In HSE06 the program warned of a possible lower state, with a gap or unpaired spins, though true metals can get that warning too. None was searched for.", "r²SCAN": 2.3, "PBEsol": 2.2, "LAK": 2.3, "HSE06": 2.4, "r²SCAN with spin–orbit coupling": 2.6}, {"member": "YPdGa (Pnma)", "note": "In HSE06 the program warned of a possible lower state, with a gap or unpaired spins, though true metals can get that warning too. None was searched for.", "r²SCAN": 2.3, "PBEsol": 2.4, "LAK": 2.3, "HSE06": 2.3, "r²SCAN with spin–orbit coupling": 3.3}, {"member": "LuPdGa (Pnma)", "note": "In HSE06 the program warned of a possible lower state, with a gap or unpaired spins, though true metals can get that warning too. None was searched for.", "r²SCAN": 2.4, "PBEsol": 2.3, "LAK": 2.3, "HSE06": 2.3, "r²SCAN with spin–orbit coupling": 3.4}], "agreement": {"margin": 0.01, "all methods": {"on_each_member's_sign": {"agree": 3, "disagree": 0}, "on_each_pair's_order": {"agree": 0, "disagree": 3}}, "PBEsol against r²SCAN": {"on_each_member's_sign": {"agree": 3, "disagree": 0}, "on_each_pair's_order": {"agree": 1, "disagree": 1, "too_close_to_tell": 1}, "mean_difference": -0.0333, "mean_absolute_difference_as_percent_of_the_mean_size": 4.3, "mean_absolute_difference_in_changes_between_members_as_percent_of_their_mean_size": 200.0}, "LAK against r²SCAN": {"on_each_member's_sign": {"agree": 3, "disagree": 0}, "on_each_pair's_order": {"agree": 0, "disagree": 0, "too_close_to_tell": 3}, "mean_difference": -0.0333, "mean_absolute_difference_as_percent_of_the_mean_size": 1.4, "mean_absolute_difference_in_changes_between_members_as_percent_of_their_mean_size": 100.0}, "HSE06 against r²SCAN": {"on_each_member's_sign": {"agree": 3, "disagree": 0}, "on_each_pair's_order": {"agree": 0, "disagree": 1, "too_close_to_tell": 2}, "mean_difference": 0.0, "mean_absolute_difference_as_percent_of_the_mean_size": 2.9, "mean_absolute_difference_in_changes_between_members_as_percent_of_their_mean_size": 200.0}, "r²SCAN with spin–orbit coupling against r²SCAN": {"on_each_member's_sign": {"agree": 3, "disagree": 0}, "on_each_pair's_order": {"agree": 2, "disagree": 0, "too_close_to_tell": 1}, "mean_difference": 0.767, "mean_absolute_difference_as_percent_of_the_mean_size": 32.9, "mean_absolute_difference_in_changes_between_members_as_percent_of_their_mean_size": 700.0}}}]}